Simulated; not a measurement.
{"formula": "YPtAl3", "space_group": "P2_1/m", "property": "electric field gradients and quadrupole couplings", "method": {"name": "r²SCAN", "program": "dft", "known_error": "These runs use's own PAW data, which differ from the ground state's."}, "notes": ["The gradients are for atoms at rest. Vzz is the tensor's principal value of largest size. A coupling is the size of eQVzz/h, for the isotope's tabulated quadrupole moment Q (Stone, IAEA, INDC(NDS)-0833, 2021). A site's number counts its element's sites in the structure's order.", "Spin–orbit coupling is left out, which can move the gradients at and beside Pt. In our tests it moved some heavy elements' by next to nothing, and Bi's in Bi₂Se₃ by over half.", "We haven't compared a gradient at Pt with measurement, so the known error doesn't cover it."], "caution": "Some of these results are doubtful; see the notes after them.", "values": {"sites": {"Y": {"Vzz_1e21_V_per_m2": 7.0, "asymmetry": 0.03}, "Pt": {"Vzz_1e21_V_per_m2": 12.4, "asymmetry": 0.37, "Vzz_axis": "along c"}, "Al1": {"Vzz_1e21_V_per_m2": -3.24, "asymmetry": 0.18, "isotope": "27Al", "quadrupole_coupling_size_MHz": 11.5, "highest_NQR_line_MHz": 3.42}, "Al2": {"Vzz_1e21_V_per_m2": 2.18, "asymmetry": 0.59, "isotope": "27Al", "quadrupole_coupling_size_MHz": 7.74, "highest_NQR_line_MHz": 2.19}, "Al3": {"Vzz_1e21_V_per_m2": -1.53, "asymmetry": 0.62, "isotope": "27Al", "quadrupole_coupling_size_MHz": 5.43, "highest_NQR_line_MHz": 1.53}}}, "structure": {"cell": {"a": 6.788, "b": 4.168, "c": 6.865, "beta": 105.13}, "sites": [["Y", "2e", 0.1944, 0.25, 0.1729], ["Pt", "2e", 0.4515, 0.25, 0.7372], ["Al", "2e", 0.0744, 0.25, 0.646], ["Al", "2e", 0.6569, 0.25, 0.483], ["Al", "2e", 0.6698, 0.25, 0.0973]], "relaxed_in": "r²SCAN", "starting_structure": "a calculated one from the Alexandria database"}, "ground_state": {"method": "r²SCAN", "program": "dft", "energy_above_hull_meV_per_atom": 77, "magnetic_order": "none"}, "notes_on_the_results": {"notes": ["By Löwdin's projections in the DFT code, Pt's d orbitals hold 9.02 electrons, and dxy + dx²−y² − (dxz + dyz)/2 − dz² is −0.01, with z along the axis of Vzz. These counts move charge from anions to cations, so they compare only between sites with like neighbours, and to about 0.03 electron. A positive imbalance makes Vzz more positive, but uneven p orbitals, which aren't counted, often outweigh it.", "The gradient at Pt is what is left of large parts that cancel.", "At Y, Al1, Al2 and Al3, a coarser mesh of k-points may change the gradient by up to a quarter, or by 0.04 × 10²¹ V/m² where it is small.", "The remaining notes are on the crystal's structure and ground state.", "Another structure of this formula, one built by analogy with a form of YNiAl₃, in space group Pnma, lies 15 meV per atom below the crystal."]}, "run_times": {"this_property": ["r²SCAN single point with electric field gradients (10 atoms, 2,112 k-points): 2.0 min on 4 vCPUs (Intel Xeon).", "r²SCAN single point with electric field gradients on a coarser k-mesh as a check (10 atoms, 960 k-points): 36 s on 4 vCPUs (Intel Xeon).", "r²SCAN single point (10 atoms, 480 k-points): 9 s on 16 vCPUs (Intel Xeon).", "Together these used 13 vCPU-minutes."]}}